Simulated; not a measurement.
{"formula": "Ni3PdCu", "space_group": "C2/m", "property": "magnetocrystalline anisotropy and orbital moments", "method": {"name": "r²SCAN with spin–orbit coupling, in the projected form, by second variation, summed by tetrahedra, without the spins' canting", "program": "dft", "known_error": "On 20 ferromagnetic metals in our tests, given their measured structures and orders, it had the measured easy direction for 16 and the anisotropy constant within a factor of two for 10, but another order can reverse its sign. r²SCAN has no unique form for spins that can tilt. On 60 random magnets with small cells, in the DFT code but with smearing, older PAW data and coarser k-meshes, the spin–orbit part in its multicollinear form, which we trust less, differed from the projected form's by a median of 21%, and had the other sign for 6."}, "notes": ["The anisotropy field is 2K/M, the magnetic hardness is √(K/μ₀M²), and the bound on the energy product is for a coercivity as large as that field.", "The anisotropy is for 0 K, and includes the dipolar energy. We haven't tested the orbital moments against measurements.", "An element's sites are numbered as they come in the structure.", "The remaining notes are on the crystal's structure and ground state.", "r²SCAN can give a metal moments that are too large, or that the real one lacks, and can choose the wrong order."], "structure": {"cell": {"a": 13.141, "b": 3.52, "c": 5.152, "beta": 101.3}, "sites": [["Ni", "4i", 0.1028, 0, 0.0506], ["Ni", "4i", 0.295, 0, 0.139], ["Ni", "4i", 0.2993, 0, 0.6626], ["Pd", "4i", 0.1041, 0, 0.5515], ["Cu", "4i", 0.4992, 0, 0.2359]], "relaxed_in": "r²SCAN", "starting_structure": "a calculated one from the Alexandria database"}, "values": {"anisotropy_constant_MJ_per_m3": 0.39, "anisotropy_energy_meV_per_magnetic_atom": 0.048, "easy_axis": "[−0.01 0 1]", "hard_axis": "[1 0 0.55]", "direction_is_clear_of_the_k_point_error": true, "anisotropy_field_T": 2.1, "magnetic_hardness_parameter": 1.46, "bound_on_the_energy_product_kJ_per_m3": 46, "spin_magnetisation_T": 0.48, "orbital_moments_μB": {"spins along [−0.01 0 1]": {"Ni1": 0.059, "Ni2": 0.057, "Ni3": 0.06, "Pd": 0.016}, "spins along b": {"Ni1": 0.058, "Ni2": 0.055, "Ni3": 0.062, "Pd": 0.018}}}, "ground_state": {"method": "r²SCAN", "program": "dft", "energy_above_hull_meV_per_atom": 81, "magnetic_order": "ferromagnetic"}, "notes_on_the_results": {"notes": ["Spin–orbit coupling is added to the collinear state by second variation. In r²SCAN the spin moments within atomic spheres are Ni1 0.75, Ni2 0.85, Ni3 0.88, Pd 0.18 μB.", "The easiest direction is [−0.01 0 1]. Spins along b cost 0.048 meV per magnetic atom more, and along [1 0 0.55], the hardest, 0.083. The barrier between the first two is K = 0.395 MJ/m³, to within about 0.025 from the k-points and how they are summed.", "In meV per magnetic atom, the energy along b less that along [−0.01 0 1] is made of +0.046 from spin–orbit coupling in second variation with smearing, +0.002 from removing the smearing and +0.000 from the dipolar fields between the atoms (without a sample's shape). Half the change in each element's spin–orbit energy is Ni +0.009, Pd +0.041, Cu −0.006. That splits what two elements cause together equally between them, and would add up to the first part if second order were exact.", "Orbital moments are means over a site's atoms, projected on orthogonalised (Löwdin) atomic orbitals, in second variation, and positive where parallel to the atom's spin.", "The dipolar part is summed over the spin density of the run without spin–orbit coupling. It leaves out each atom's field on itself, taking an atom to be all the points that lie nearest to it.", "In its projected form, r²SCAN sees the spin density only along the direction that is being tested, so a tilt of the spins away from that direction has no exchange field. Symmetry lets the spins cant when they lie along some of these directions. The projected form leaves out the energy of that canting, which can exceed the whole anisotropy, and reverse its sign.", "The finest k-mesh has 10,368 points. The directions' energies are summed on it by tetrahedra, which have no smearing but converge more slowly with the k-mesh. The density, the spin and orbital moments and the elements' shares have a Gaussian smearing of 0.1 eV. The PAW data and the cutoff, of 528 eV, are the defaults of the DFT code."]}, "run_times": {"this_property": ["r²SCAN single point (10 atoms, 384 k-points, spin-polarised): 40 s on 8 vCPUs (Intel Xeon).", "NumPy and SciPy, dipolar sum over the spin density: 4 s on 8 vCPUs (Intel Xeon).", "r²SCAN single point with force-theorem magnetic anisotropy, continued from the converged state, 2 runs (10 atoms, 384 k-points, spin-polarised): 6.5 min (3,072-point k-mesh for the non-self-consistent bands) and 19 min (10,368-point k-mesh for the non-self-consistent bands) on 8 vCPUs (Intel Xeon).", "Together these used 3.5 vCPU-hours."]}}